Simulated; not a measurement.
{"formula": "CsNdZnTe3", "space_group": "Cmcm", "property": "relaxed structure and formation energy", "method": {"name": "r²SCAN+rVV10", "program": "our DFT code", "known_error": "On compounds with a large volume per atom in our tests, it missed measured formation enthalpies by 0.06 eV per atom and volumes by 1.7% on average. Its competing phases and elements may have used any of our builds. Put on one zero, their energies agreed within 0.13 meV per atom in nine of ten, but about one magnetic run in fifty ended in another state."}, "notes": ["A learned potential took the relaxation's first steps, and DFT finished it. No distortion of lower symmetry was looked for, except any that an order of spins or orbitals brings, so the crystal may be unstable against one.", "The values with spin–orbit coupling rest on a further run, with no atom moved. All the others leave it out. In our tests on six compounds, our DFT code and VASP differed by 0.01 eV per atom on average in the coupling's effect on the formation energy.", "The hull is built from a list of measured and predicted phases of these elements, in the same method. Most of those were relaxed by a learned potential and then loosely by DFT, which in a few left the potential's cell as it was.", "A label such as Te1 counts that element's sites, in the structure's order.", "The formation energy is relative to bcc Cs, double hcp Nd, hcp Zn and trigonal Te.", "Our list of phases has no other structure of this formula, so none was compared.", "Nd is calculated as trivalent, with its 4f electrons held in the core, so their moment and levels are left out. Its PAW file is pslibrary's, regenerated with an added f projector that was set by agreement with VASP.", "Holding 4f in the core leaves false steps in formation energy from one lanthanide to the next. The energy above the hull mostly cancels these steps. A frozen 4f shell overstates the lanthanides' contraction. In our r²SCAN tests against measured cells, insulators' volumes were typically 2% too large with Pr or Nd and 1 to 2% too small with Dy to Tm, against 0.5% too large with Y, La or Lu.", "The gap in r²SCAN+rVV10 is typically 20 to 30% too narrow, by our tests.", "With spin–orbit coupling a gap in r²SCAN+rVV10 is usually too narrow, so it needn't be nearer the real one than the gap without.", "Its values with spin–orbit coupling are our DFT code's without it, plus the changes that VASP finds in r²SCAN, since our DFT code can't add it with our PAW files that hold 4f electrons in the core."], "structure": {"cell": {"a": 4.471, "b": 16.694, "c": 11.918}, "sites": [["Cs", "4c", 0, 0.2574, 0.25], ["Nd", "4a", 0, 0, 0], ["Zn", "4c", 0, 0.5407, 0.25], ["Te", "4c", 0, 0.9418, 0.25], ["Te", "8f", 0, 0.3736, 0.5635]], "relaxed_in": "r²SCAN+rVV10", "before_relaxation": {"source": "a measured one from the Crystallography Open Database", "space_group": "Cmcm", "cell": {"a": 4.47, "b": 16.665, "c": 11.866}, "sites": [["Cs", "4c", 0, 0.2571, 0.25], ["Nd", "4a", 0, 0, 0], ["Zn", "4c", 0, 0.54, 0.25], ["Te", "4c", 0, 0.9411, 0.25], ["Te", "8f", 0, 0.3746, 0.5619]]}}, "values": {"formation_energy_eV_per_atom": -1.309, "energy_above_hull_meV_per_atom": 0, "band_gap_eV": 1.63, "gap_is_direct": false, "least_direct_gap_eV": 1.66, "density_g_per_cm3": 5.42, "volume_Å3_per_atom": 37.07, "magnetic_order_without_4f_moments": "none", "formation_energy_with_spin_orbit_eV_per_atom": -1.297, "band_gap_with_spin_orbit_eV": 1.41, "least_direct_gap_with_spin_orbit_eV": 1.44, "dimensions_of_bonding": 3, "is_polar": false, "nearest_neighbours_Å": {"Zn–Te": 2.64, "Nd–Te": 3.13, "Cs–Te": 3.8}, "neighbours": {"Cs": "8 Te (2 at 3.80, 4 at 3.84 and 2 at 4.21 Å)", "Nd": "6 Te (2 at 3.13 and 4 at 3.17 Å) [NdTe₆ octahedron]", "Zn": "4 Te (2 at 2.64 and 2 at 2.78 Å) [ZnTe₄ tetrahedron, angles 107 to 115°]", "Te1": "2 Zn at 2.78 Å (107° apart), 2 Nd at 3.13 Å and 2 Cs at 3.80 Å", "Te2": "1 Zn at 2.64 Å, 2 Nd at 3.17 Å and 3 Cs (2 at 3.84 and 1 at 4.21 Å)"}, "shortest_distances_of_other_pairs_Å": {"Nd–Zn": 3.79}, "lowest_mixture_of_other_formulas": [{"formula": "CsNdTe2", "space_group": "R-3m", "share_of_atoms": 0.667, "formation_energy_eV_per_atom": -1.686, "structure_is_from": "the Materials Project"}, {"formula": "ZnTe", "space_group": "F-43m", "share_of_atoms": 0.333, "formation_energy_eV_per_atom": -0.534, "structure_is_from": "the Materials Project"}], "energy_above_that_mixture_meV_per_atom": -7}, "measured": ["Measured at 153 K: a = 4.470 Å, b = 16.665 Å and c = 11.866 Å (Yao et al., Inorganic Chemistry, 2004; COD 4312030). The relaxed volume is 0.6% larger. In the measured cell, the relaxed fractional coordinates put every atom within 0.03 Å of its measured place.", "Measured: density 5.45 g/cm³ (orthorhombic, 153 K, calculated from X-ray cell).", "Measured: volume 36.83 Å³/atom (153 K, diffraction)."], "notes_on_the_results": {"notes": ["Through its 6 Te, Nd shares edges with 2 Nd and 4 Zn, and corners with 2 Nd (Nd–Te–Nd 144°). Through its 4 Te, Zn shares edges with 4 Nd, and corners with 2 Zn (Zn–Te–Zn 107°). That count leaves out Cs.", "The relaxed crystal is itself among the listed phases, one from the Materials Project, and the Materials Project or the COD lists a sample in its space group.", "No moments survive from a start with parallel spins.", "The band gap is indirect, from Γ to the zone-boundary point k = (0, 1, 0). The least direct gap lies at Γ. Here k is in the reciprocal axes of the conventional cell.", "In VASP's r²SCAN, the gap with spin–orbit coupling is 1.44 eV, against 1.66 eV without it. Its band edges weren't searched for again with spin–orbit coupling, so its gap with that may be too wide."]}, "run_times": {"relaxation_and_ground_state": ["The learned potential PET-OMat, first guess at the structure, which DFT may not use (12 atoms): 10 s on 4 vCPUs (AMD EPYC).", "Our DFT code, r²SCAN+rVV10 single point (12 atoms, 24 k-points, spin-polarised): 15 s on 4 vCPUs (Intel Xeon 6975P-C).", "Our DFT code, r²SCAN+rVV10 relaxation, 2 runs (12 atoms): 38 s (120 k-points, 3 steps) and 39 s (24 k-points, 6 steps) on 4 vCPUs (Intel Xeon Platinum 8488C).", "Our DFT code, r²SCAN+rVV10 single point with band energies (12 atoms, 24 k-points, bands at 48 k-points): 11 s on 16 vCPUs (AMD EPYC).", "Our DFT code, r²SCAN+rVV10 single point with band energies (12 atoms, 24 k-points, bands at 8 k-points): 12 s on 4 vCPUs (Intel Xeon 6975P-C)."]}}